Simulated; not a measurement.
{"formula": "CaCr(PO4)2", "space_group": "C2/m", "property": "orbital make-up of the electronic states", "method": {"name": "r²SCAN+U (U = 1 eV on Cr), with Löwdin's projections of the states", "program": "our DFT code", "known_error": "In our tests on eleven compounds of Cr to Ni, VASP's U, which acts on other orbitals than our DFT code's, gave the d states 1 to 9 points more of the valence edge, in one made the lowest empty state another band's, and moved the d states' centre up by up to 0.4 eV and the anion's p down by up to 0.6 in the five where those were compared, while another choice of orbitals often changes a share by 10 to 60% of itself."}, "notes": ["Our DFT code projects the states on free atoms' orbitals, made orthogonal by Löwdin's method, and our own script averages over energy, so counts and shares are approximate.", "A shell's centre is the mean energy of the middle 80% of its filled states, over all its element's atoms, and its marks are the means around their 10% and 90% points. Its count includes its share of the bonds, so a formally empty shell has one too.", "What a shell has below the lowest energy that is counted, as in the 2s bands of N, O and F, is left out, so its count can be short.", "Energies are from the valence-band top, and states are counted down to −12 eV. A shell may have gaps between its marks, so its centre is a mean and needn't be a level. Weight in a distant band can pull a mark far out, and the centre too.", "The U lowers the filled states of the shell that it acts on and raises the empty ones, so these figures depend on its size.", "The shares of the highest filled and the lowest empty state are means over any states that are degenerate with them. Those within 0.3 eV can differ, since a flatter band nearby can outweigh that state.", "The rest of the states lies in shells that aren't named, such as most elements' outer s, or in no orbital, as between the atoms. Most metals' empty p shells aren't projected on, so their neighbours' counts and shares take in part of that weight.", "The empty d shell of Ca is projected on for the shares, and not for the counts.", "The d shell of Ca is wide enough to take in part of the neighbours' states, so its weight in the filled states can be too high.", "The remaining notes are on the crystal's structure and ground state.", "r²SCAN+U can choose the wrong magnetic order, or give one to a crystal that really has none."], "caution": "The crystal's structure or ground state is in some doubt; see the notes after the results.", "values": {"filled_shells": {"Cr 3d": {"electrons_per_atom": 3.9, "centre_eV": -3.24, "lower_mark_eV": -6.8, "upper_mark_eV": -0.5}, "P 3p": {"electrons_per_atom": 1.0, "centre_eV": -5.32, "lower_mark_eV": -6.8, "upper_mark_eV": -2.4}, "O 2p": {"electrons_per_atom": 5.0, "centre_eV": -3.17, "lower_mark_eV": -6.8, "upper_mark_eV": -0.8}}, "shares_within_0.3_eV_of_the_valence_band_top_percent": {"O 2p": 76, "Cr 3d": 21, "the rest": 2}, "shares_within_0.3_eV_of_the_conduction_band_bottom_percent": {"Cr 3d": 57, "O 2p": 38, "P 3p": 1, "the rest": 3}, "shares_of_the_highest_filled_state_percent": {"O 2p": 65, "Cr 3d": 32, "the rest": 3}, "shares_of_the_lowest_empty_state_percent": {"Cr 3d": 66, "O 2p": 28, "P 3p": 2, "the rest": 4}, "other_spins_edge_below_the_valence_band_top_eV": 0.2, "other_spins_edge_above_the_conduction_band_bottom_eV": 2.35, "top_and_bottom_have_opposite_spins": false}, "structure": {"cell": {"a": 7.754, "b": 5.186, "c": 6.99, "beta": 93.07}, "sites": [["Ca", "2a", 0, 0, 0], ["Cr", "2c", 0, 0, 0.5], ["P", "4i", 0.3665, 0, 0.7227], ["O", "4i", 0.2345, 0, 0.5476], ["O", "4i", 0.292, 0, 0.9164], ["O", "8j", 0.0221, 0.2539, 0.2971]], "relaxed_in": "r²SCAN+U (U = 1 eV on Cr)", "starting_structure": "a calculated one from the Alexandria database"}, "ground_state": {"method": "r²SCAN+U", "program": "our DFT code", "energy_above_hull_meV_per_atom": 13, "magnetic_order": "ferromagnetic", "kind_of_order_is_decided_in_this_method": false}, "notes_on_the_results": {"notes": ["The remaining notes are on the crystal's structure and ground state.", "The magnetic order is undecided, since the lowest states are too close to rank with confidence.", "The gap depends on the order: in r²SCAN+U and on the same k-points, another state, with opposed spins and no net moment, has a gap that is 0.29 eV wider.", "The electrons with a U may settle in several states, and this is the lowest that a search found in this cell.", "In our tests on oxides of tetravalent or pentavalent Cr, so narrow a gap in r²SCAN with a U was typically a quarter of HSE06's. So it may be several times too narrow, though the only one that we could set against measurement was too wide."]}, "run_times": {"this_property": ["Our DFT code, r²SCAN+U single point with density of states, 2 runs (12 atoms, 245 k-points, 1,352-point k-mesh for the density of states, spin-polarised): 31 to 52 s each on 16 vCPUs (AMD EPYC).", "Of these, the runs added for the analysis of the shells (methods run: r²SCAN+U) used 8.3 vCPU-minutes.", "Of these, the runs added for the analysis of the band edges (methods run: r²SCAN+U) used 14 vCPU-minutes.", "A calculation may also rest on runs that weren't added for it."]}}